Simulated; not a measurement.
{"formula": "Fr2KTbI6", "space_group": "Fm-3m", "property": "relaxed structure and formation energy", "method": {"name": "r²SCAN+rVV10", "program": "our DFT code", "known_error": "On compounds with a large volume per atom in our tests, it missed measured formation enthalpies by 0.06 eV per atom and volumes by 1.7% on average."}, "notes": ["DFT took every step of the relaxation. No distortion of lower symmetry was looked for, except any that an order of spins or orbitals brings, so the crystal may be unstable against one.", "The values with spin–orbit coupling rest on a further run, with no atom moved. All the others leave it out. In our tests on six compounds, our DFT code and VASP differed by 0.01 eV per atom on average in the coupling's effect on the formation energy.", "The hull is built from a list of measured and predicted phases of these elements, in the same method. Most of those were relaxed by a learned potential and then loosely by DFT, which in a few left the potential's cell as it was.", "Our list of phases has no other structure of this formula, so none was compared.", "Nearly all the compounds of Fr from which the hull is built are copies of like elements' compounds, so a missing competing phase is likelier than usual.", "Tb is calculated as trivalent, with its 4f electrons held in the core, so their moment and levels are left out. Its PAW file is pslibrary's, regenerated with an added f projector that was set by agreement with VASP.", "Holding 4f in the core leaves false steps in formation energy from one lanthanide to the next. The energy above the hull mostly cancels these steps. A frozen 4f shell overstates the lanthanides' contraction. In our r²SCAN tests against measured cells, insulators' volumes were typically 2% too large with Pr or Nd and 1 to 2% too small with Dy to Tm, against 0.5% too large with Y, La or Lu.", "Francium has no stable isotope, so this crystal is radioactive.", "The gap in r²SCAN+rVV10 is usually too narrow, but the 4f levels that are left out, above all Pr's and Tb's, can really lie inside a wide gap, and make the real one narrower still.", "With spin–orbit coupling a gap in r²SCAN+rVV10 is usually too narrow, so it needn't be nearer the real one than the gap without.", "Its values with spin–orbit coupling are our DFT code's without it, plus the changes that VASP finds in r²SCAN, since our DFT code can't add it with our PAW files that hold 4f electrons in the core."], "structure": {"cell": {"a": 12.538}, "sites": [["Fr", "8c", 0.25, 0.25, 0.25], ["K", "4a", 0, 0, 0], ["Tb", "4b", 0.5, 0.5, 0.5], ["I", "24e", 0.2608, 0, 0]], "relaxed_in": "r²SCAN+rVV10", "before_relaxation": {"source": "a guess, made by putting other elements into another crystal's structure, with its cell estimated from like compounds, by learned potentials and a fit to DFT's volumes", "space_group": "Fm-3m", "cell": {"a": 12.785}, "sites": [["Fr", "8c", 0.25, 0.25, 0.25], ["K", "4a", 0, 0, 0], ["Tb", "4b", 0.5, 0.5, 0.5], ["I", "24e", 0.2637, 0, 0]]}}, "values": {"formation_energy_eV_per_atom": -1.688, "energy_above_hull_meV_per_atom": 32, "band_gap_eV": 3.74, "gap_is_direct": true, "least_direct_gap_eV": 3.74, "density_g_per_cm3": 4.74, "volume_Å3_per_atom": 49.28, "magnetic_order_without_4f_moments": "none", "formation_energy_with_spin_orbit_eV_per_atom": -1.667, "band_gap_with_spin_orbit_eV": 3.49, "least_direct_gap_with_spin_orbit_eV": 3.49, "dimensions_of_bonding": 3, "is_polar": false, "nearest_neighbours_Å": {"Tb–I": 3.0, "K–I": 3.27, "Fr–I": 4.44}, "neighbours": {"Fr": "12 I at 4.44 Å [FrI₁₂ cuboctahedron]", "K": "6 I at 3.27 Å [KI₆ octahedron]", "Tb": "6 I at 3.00 Å [TbI₆ octahedron]", "I": "1 Tb at 3.00 Å, 1 K at 3.27 Å and 4 Fr at 4.44 Å"}, "lowest_mixture_of_other_formulas": [{"formula": "Fr3Tb2I9", "space_group": "R-3c", "share_of_atoms": 0.467, "formation_energy_eV_per_atom": -1.717, "structure_is_by_analogy": true}, {"formula": "Fr3TbI6", "space_group": "P4_2/m", "share_of_atoms": 0.333, "formation_energy_eV_per_atom": -1.74, "structure_is_by_analogy": true}, {"formula": "KI", "space_group": "Fm-3m", "share_of_atoms": 0.2, "formation_energy_eV_per_atom": -1.693, "structure_is_from": "the Materials Project"}], "energy_above_that_mixture_meV_per_atom": 32}, "notes_on_the_results": {"notes": ["The formation energy is relative to bcc Fr (a calculated form, as the solid has never been made), bcc K, hcp Tb (taken without spin, though weak 5d moments would lower that metal by about 20 meV per atom in r²SCAN with 4f frozen) and solid I₂.", "The relaxed crystal is itself among the listed phases, one built by analogy with a form of Cs₂KYI₆.", "No moments survive from a start with parallel spins.", "The band gap is direct, at Γ.", "In VASP's r²SCAN, the gap with spin–orbit coupling is 3.53 eV, against 3.78 eV without it. Its band edges weren't searched for again with spin–orbit coupling, so its gap with that may be too wide."]}, "run_times": {"relaxation_and_ground_state": ["Our DFT code, r²SCAN+rVV10 single point (10 atoms, 16 k-points, spin-polarised): 60 s on 4 vCPUs (Intel Xeon).", "Our DFT code, r²SCAN+rVV10 relaxation (10 atoms, 16 k-points, 8 steps): 3.2 min on 4 vCPUs (Intel Xeon).", "Our DFT code, r²SCAN+rVV10 relaxation (10 atoms, 5×5×5 k-mesh, 2 steps): 12 s on 16 vCPUs (AMD EPYC).", "Our DFT code, r²SCAN+rVV10 single point with band energies, 3 runs (10 atoms, 3×3×3 k-mesh): from 29 s (bands at 2 k-points) to 65 s (bands at 22 k-points) on 4 vCPUs (Intel Xeon), summing to 2.5 min."]}}